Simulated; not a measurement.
{"material": "amorphous SiO₂/largely crystalline HfO₂ with an oxide layer of 75% Na and 25% Tb", "family": "dipole layers between amorphous silica and largely crystalline hafnia", "design": {"dopant": "Na", "codopant": "Tb", "share": 25}, "added_cations_1e14_per_cm2": {"Na": 5.44, "Tb": 1.81}, "method": "Learned potentials made this structure. NEP89 quenched the two films, and PET-MAD relaxed them, and then, with every mass set to 25 u, melted the middle of the stack at 5000 K, held it at 3200 K for 4.5 ps, cooled it to 1400 K in 9 ps and then to 100 K, and relaxed it. r²SCAN in our DFT code at 500 eV (PAW, Γ point, dipole correction) then relaxed it for up to 12 steps, towards 0.12 eV/Å. Atoms tagged 0 stayed where the potentials put them, and those tagged 2 moved as one body. The undoped stacks' and crystalline oxides' values were calculated beforehand in our DFT code, with the same PAW files. A threshold shift is the vacuum step of a blank, which is the same stack with a layer of HfO₂, less this stack's. The learned potential is poor for open 4f shells, so it melted Y in place of Tb, and only the DFT relaxation tells the two apart. There Tb is trivalent, with its 4f electrons held in the core, so their levels are left out of the gap.", "check_against_measurements": "This method missed its check: for six elements, differences between mean shifts were 0.32 V off, where 0.25 was allowed and predicting no change gives 0.44. That supports a large change's direction, and not its size. The other quantities are unchecked. No measured shift was compared for Na. No measured shift was compared for Tb.", "limits": "There is no silicon channel, gate metal or fixed charge, and the layer was put at the interface by hand. The potentials have no explicit long-range electrostatics. PET-MAD's energies favour large dipoles more than r²SCAN's do, so it probably exaggerates differences between layers. The slab's free faces can set its gap. The melt's height is fixed by an assumed volume for each oxide, which the added thickness mostly repeats.", "note": "This is one small glass. Its step scatters from glass to glass by 0.6 to 1.2 V, depending on the layer, so only the mean of many is a prediction. A state's shares are as our DFT code divides it among the atoms, and another division would give other shares.", "caution": "Some of these results are doubtful; see the notes after them.", "zero_of_the_shifts": "The blank only adds HfO₂ to HfO₂, which should shift nothing, yet its vacuum step lies 0.26 ± 0.05 V from that of the stack with no layer, for an unknown cause. So the zero of these shifts is unsure by about that much, and those from the blank were mostly more negative than the measured ones.", "threshold_shift_of_all_cells_V": {"mean": -1.317, "standard_error": 0.083, "cells": 126, "mean_from_the_stack_with_no_layer": -1.059}, "r2SCAN": {"vacuum_step_hafnia_less_silica_eV": 0.34, "slab_gap_eV": 3.851, "highest_filled_state_shares": {"Si": 0.0, "O": 0.95, "Hf": 0.05, "Tb": 0.0, "Na": 0.0}, "lowest_empty_state_shares": {"Si": 0.19, "O": 0.68, "Hf": 0.03, "Tb": 0.02, "Na": 0.09}, "threshold_shift_V": -1.884, "largest_force_left_eV_per_angstrom": 0.09, "dopants": {"Na": {"effective_coordination_number": 3.85, "oxygen_bond_angstrom": 2.379, "share_of_its_oxygens_on_Si": 0.38, "share_of_its_oxygens_on_Hf": 0.79}, "Tb": {"effective_coordination_number": 5.17, "oxygen_bond_angstrom": 2.275, "share_of_its_oxygens_on_Si": 0.64, "share_of_its_oxygens_on_Hf": 0.45}}, "Si_O_Si_bridges": 44, "oxygens_on_one_Si": 8, "O_O_bonds": 0}, "structure_from_the_learned_potentials": {"cell_angstrom": [10.5, 10.5, 28.0], "elements": "Si O Si Si Si O O O O Si O O Si O O O O O Si O O Si O O Si Si O Si O Si O O O O Si O O Si O Si O O O Si Si O Si Si Si O Si O O O Si O O O O O O O O Si O O O O O Si O O Hf O Hf O O O O O O Hf O O O Hf Hf O Hf O O Hf Hf Hf O O Hf O Hf O O Hf Hf Hf O Hf O O O Hf O O Hf Hf Hf O O O O O O Hf O O Hf O O O O O O O O O O Hf O O Hf Hf O O O O Tb O Na O Na Tb Na Na O Na O O Na O", "tags": "00001001110001000001110011011001110110111000011011000011100110111100100022121212221221212222211121112112212222112212212112211122222111111211111111111111111111", "positions_angstrom": [[8.664, 9.329, 6.227], [10.185, 8.838, 6.166], [7.684, 6.596, 6.08], [7.259, 2.282, 8.506], [8.062, 8.771, 11.56], [2.057, 10.131, 6.148], [5.978, 1.662, 7.712], [2.712, 5.676, 11.517], [4.359, 7.65, 11.98], [2.8, 2.389, 9.08], [9.453, 3.037, 5.233], [3.985, 9.291, 7.623], [4.941, 5.082, 6.253], [9.874, 9.99, 9.312], [10.035, 4.465, 7.482], [1.264, 8.725, 8.212], [8.048, 9.364, 7.747], [1.68, 3.224, 8.279], [7.469, 8.053, 8.546], [1.33, 5.965, 14.931], [3.567, 7.35, 9.52], [1.337, 7.609, 14.814], [6.226, 5.941, 5.737], [8.746, 0.332, 5.616], [5.249, 4.426, 9.208], [3.893, 6.503, 10.898], [8.416, 2.32, 7.39], [9.124, 0.582, 10.209], [4.162, 3.222, 9.394], [5.539, 1.998, 6.166], [4.389, 0.881, 5.896], [0.764, 3.458, 12.421], [0.411, 7.84, 10.588], [7.817, 1.333, 9.674], [3.386, 0.126, 6.937], [8.827, 3.673, 11.78], [0.296, 4.666, 9.934], [2.026, 5.938, 6.1], [8.587, 10.334, 11.558], [5.074, 9.107, 11.801], [6.713, 3.678, 9.177], [6.88, 1.986, 5.243], [7.811, 8.13, 5.478], [4.512, 8.522, 8.924], [0.859, 4.606, 8.396], [2.403, 1.995, 10.626], [1.265, 1.012, 11.284], [1.22, 8.806, 6.59], [10.264, 4.349, 11.472], [5.159, 5.454, 10.476], [9.922, 4.499, 5.853], [8.8, 5.603, 5.458], [1.813, 5.718, 7.701], [5.887, 7.891, 8.406], [0.058, 7.385, 12.103], [10.39, 5.804, 12.233], [6.62, 8.763, 12.193], [4.932, 5.23, 7.857], [3.539, 5.602, 5.635], [1.644, 10.1, 10.536], [1.054, 0.857, 12.846], [0.9, 5.006, 5.337], [4.891, 9.5, 10.204], [0.713, 9.122, 9.65], [7.977, 8.118, 10.075], [9.084, 7.971, 12.494], [4.967, 3.49, 5.942], [1.839, 7.519, 5.847], [1.089, 7.931, 13.22], [8.409, 1.913, 5.819], [7.998, 6.759, 7.694], [3.024, 1.074, 8.181], [6.409, 5.261, 21.241], [7.521, 3.511, 20.951], [5.357, 0.014, 18.405], [10.242, 0.008, 20.753], [4.281, 1.164, 15.121], [7.852, 1.762, 22.765], [6.309, 5.162, 19.089], [5.043, 1.758, 22.717], [10.241, 3.504, 20.749], [3.745, 0.008, 22.34], [5.672, 8.752, 14.78], [2.273, 0.007, 20.948], [7.523, 0.013, 20.951], [4.74, 7.674, 16.067], [1.158, 1.758, 21.23], [3.926, 1.462, 18.16], [1.159, 8.758, 21.233], [2.601, 8.759, 22.762], [2.6, 1.761, 22.756], [8.997, 3.508, 22.338], [1.159, 5.257, 21.231], [10.069, 3.627, 18.632], [8.118, 0.506, 14.734], [10.297, 1.572, 10.712], [6.41, 8.762, 21.239], [4.751, 10.385, 12.718], [0.05, 6.965, 18.671], [0.93, 5.194, 19.197], [4.993, 0.011, 20.757], [7.311, 6.958, 18.513], [2.393, 5.136, 16.759], [8.996, 0.01, 22.34], [7.854, 5.259, 22.767], [2.185, 2.13, 17.412], [10.295, 1.759, 22.709], [5.044, 5.26, 22.715], [2.271, 7.008, 20.949], [6.407, 1.761, 21.24], [4.364, 3.819, 13.263], [8.815, 2.3, 17.761], [3.746, 7.007, 22.341], [3.743, 3.508, 22.34], [1.939, 9.048, 17.22], [10.24, 7.007, 20.749], [5.043, 8.758, 22.712], [2.701, 3.389, 15.483], [2.6, 5.258, 22.761], [1.034, 8.804, 19.003], [6.295, 1.731, 19.137], [8.999, 7.008, 22.341], [7.853, 8.764, 22.766], [1.0, 2.062, 19.008], [5.294, 3.448, 18.595], [3.446, 3.996, 18.024], [4.992, 7.009, 20.756], [10.295, 5.256, 22.706], [4.992, 3.508, 20.757], [2.272, 3.51, 20.944], [10.295, 8.754, 22.709], [9.042, 5.504, 18.208], [6.413, 0.356, 16.697], [6.415, 8.803, 19.09], [1.638, 0.407, 16.609], [5.955, 0.209, 14.563], [8.936, 8.091, 18.167], [7.521, 7.012, 20.956], [4.72, 3.089, 15.076], [7.761, 2.118, 16.074], [6.078, 3.308, 16.678], [0.334, 8.393, 15.814], [6.418, 2.285, 14.209], [6.478, 7.054, 16.797], [9.506, 1.97, 13.25], [9.038, 3.112, 14.948], [2.515, 0.024, 14.321], [1.746, 6.91, 17.44], [6.677, 4.222, 12.467], [2.347, 4.622, 13.357], [8.995, 10.472, 18.916], [9.735, 5.044, 15.685], [0.778, 3.791, 17.02], [8.551, 8.953, 15.902], [4.048, 5.79, 15.783], [2.765, 8.292, 15.256], [4.39, 1.944, 11.834], [4.002, 9.033, 17.488]]}, "structure_after_r2SCAN": {"cell_angstrom": [10.5, 10.5, 28.0], "elements": "Si O Si Si Si O O O O Si O O Si O O O O O Si O O Si O O Si Si O Si O Si O O O O Si O O Si O Si O O O Si Si O Si Si Si O Si O O O Si O O O O O O O O Si O O O O O Si O O Hf O Hf O O O O O O Hf O O O Hf Hf O Hf O O Hf Hf Hf O O Hf O Hf O O Hf Hf Hf O Hf O O O Hf O O Hf Hf Hf O O O O O O Hf O O Hf O O O O O O O O O O Hf O O Hf Hf O O O O Tb O Na O Na Tb Na Na O Na O O Na O", "tags": "00001001110001000001110011011001110110111000011011000011100110111100100022121212221221212222211121112112212222112212212112211122222111111211111111111111111111", "positions_angstrom": [[8.664, 9.329, 6.227], [10.185, 8.838, 6.166], [7.684, 6.596, 6.08], [7.259, 2.282, 8.506], [8.096, 8.938, 11.528], [2.057, 10.131, 6.148], [5.978, 1.662, 7.712], [2.766, 5.766, 11.522], [4.667, 7.609, 11.885], [2.817, 2.397, 9.07], [9.453, 3.037, 5.233], [3.985, 9.291, 7.623], [4.941, 5.082, 6.253], [9.918, 10.07, 9.152], [10.035, 4.465, 7.482], [1.264, 8.725, 8.212], [8.048, 9.364, 7.747], [1.68, 3.224, 8.279], [7.469, 8.053, 8.546], [1.572, 5.834, 14.73], [3.584, 7.347, 9.518], [1.561, 7.469, 14.642], [6.226, 5.941, 5.737], [8.746, 0.332, 5.616], [5.265, 4.417, 9.189], [3.982, 6.51, 10.883], [8.416, 2.32, 7.39], [9.227, 0.665, 10.085], [4.193, 3.212, 9.328], [5.539, 1.998, 6.166], [4.389, 0.881, 5.896], [0.728, 3.523, 12.33], [0.274, 7.915, 10.561], [7.827, 1.329, 9.662], [3.386, 0.126, 6.937], [8.803, 3.641, 11.57], [0.32, 4.75, 9.905], [2.026, 5.938, 6.1], [8.85, 10.394, 11.468], [5.06, 9.183, 11.748], [6.734, 3.686, 9.15], [6.88, 1.986, 5.243], [7.811, 8.13, 5.478], [4.512, 8.522, 8.924], [0.859, 4.606, 8.396], [2.493, 2.006, 10.623], [1.304, 1.05, 11.221], [1.22, 8.806, 6.59], [10.217, 4.384, 11.404], [5.206, 5.441, 10.437], [9.922, 4.499, 5.853], [8.8, 5.603, 5.458], [1.813, 5.718, 7.701], [5.887, 7.891, 8.406], [-0.052, 7.408, 12.071], [10.163, 5.848, 12.14], [6.667, 9.325, 12.097], [4.932, 5.23, 7.857], [3.539, 5.602, 5.635], [1.648, 10.114, 10.498], [1.035, 0.908, 12.765], [0.9, 5.006, 5.337], [4.848, 9.556, 10.152], [0.691, 9.159, 9.625], [7.919, 8.186, 10.091], [8.994, 8.05, 12.511], [4.967, 3.49, 5.942], [1.839, 7.519, 5.847], [1.052, 7.883, 13.136], [8.409, 1.913, 5.819], [7.998, 6.759, 7.694], [3.024, 1.074, 8.181], [6.863, 5.12, 20.846], [7.975, 3.37, 20.555], [5.687, -0.153, 18.127], [10.696, -0.132, 20.358], [4.571, 1.161, 15.037], [8.305, 1.621, 22.369], [6.727, 5.002, 18.699], [5.496, 1.618, 22.321], [10.695, 3.363, 20.354], [4.199, -0.133, 21.944], [5.875, 8.642, 14.474], [2.726, -0.133, 20.552], [7.976, -0.128, 20.556], [5.02, 7.488, 15.733], [1.611, 1.617, 20.835], [4.248, 1.247, 17.929], [1.613, 8.617, 20.837], [3.054, 8.618, 22.367], [3.054, 1.62, 22.361], [9.451, 3.367, 21.942], [1.613, 5.116, 20.836], [10.497, 3.464, 18.267], [8.365, 0.436, 14.519], [10.416, 1.662, 10.506], [6.864, 8.622, 20.844], [4.502, 10.338, 12.678], [0.438, 6.849, 18.259], [1.393, 5.061, 18.742], [5.447, -0.13, 20.361], [7.66, 6.821, 18.131], [2.698, 4.985, 16.549], [9.45, -0.13, 21.944], [8.307, 5.118, 22.372], [2.625, 1.956, 17.009], [10.748, 1.618, 22.314], [5.497, 5.119, 22.32], [2.725, 6.867, 20.554], [6.86, 1.621, 20.845], [4.572, 3.743, 12.925], [9.252, 2.05, 17.527], [4.199, 6.866, 21.946], [4.197, 3.367, 21.944], [2.355, 8.944, 16.937], [10.694, 6.866, 20.354], [5.497, 8.617, 22.317], [3.035, 3.248, 15.166], [3.054, 5.117, 22.366], [1.398, 8.683, 18.661], [6.703, 1.6, 18.728], [9.453, 6.868, 21.945], [8.307, 8.624, 22.371], [1.438, 1.936, 18.618], [5.675, 3.309, 18.266], [3.847, 3.806, 17.665], [5.446, 6.868, 20.361], [10.749, 5.116, 22.311], [5.446, 3.368, 20.362], [2.726, 3.369, 20.549], [10.749, 8.613, 22.313], [9.465, 5.353, 17.81], [6.704, 0.208, 16.399], [6.792, 8.641, 18.717], [1.961, 0.257, 16.266], [6.154, 0.134, 14.351], [9.281, 7.945, 17.852], [7.975, 6.871, 20.561], [5.055, 3.075, 14.741], [8.046, 1.928, 15.995], [6.433, 3.192, 16.334], [0.616, 8.151, 15.773], [6.578, 2.096, 13.692], [6.802, 6.92, 16.415], [9.419, 1.925, 13.08], [9.105, 3.071, 14.808], [2.698, 0.038, 14.065], [2.301, 6.824, 17.17], [6.733, 4.234, 12.15], [2.515, 4.417, 13.21], [9.539, 10.276, 18.504], [9.944, 4.963, 15.407], [1.133, 3.617, 16.627], [8.833, 8.823, 15.573], [4.358, 5.572, 15.428], [3.012, 8.169, 14.932], [4.652, 1.855, 11.666], [4.394, 8.886, 17.157]]}, "notes_on_the_results": {"known_limit": "Where our DFT code holds a lanthanide's 4f shell in the core, it uses pslibrary's PAW files with an added f projector. That projector was set by agreement with VASP, so a repeat in VASP isn't wholly independent. "}, "run_times": ["melt and quench of 2 cells with the learned potential PET-MAD, 64 runs (158 atoms): 2,491 to 6,196 s each on 4 vCPUs (AMD EPYC, Intel Xeon).", "r²SCAN relaxation in our DFT code, 127 runs (158 atoms): 100 to 1,220 s each on 16 vCPUs (AMD EPYC, Intel Xeon).", "HSE06 single point in our DFT code, 4 runs (158 atoms): 748 to 918 s each on 16 vCPUs (Intel Xeon)."]}